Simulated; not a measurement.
{"formula": "FeON", "space_group": "I4/mmm", "property": "refractive index and optical absorption", "method": {"name": "r²SCAN by independent particles, moved to HSE06's gap, without excitons, local fields, phonons or spin–orbit coupling", "program": "dft", "known_error": "We have no test on magnets, and in our tests on 54 other crystals with direct gaps over 1.2 eV, it missed the refractive index measured below the gap by 3% on average."}, "notes": ["HSE06 can hold up moments and open a false gap in a compound that is really a metal, as many with one d electron or a mixed valence are.", "The onsets share the error of HSE06's gap. In our tests on 44 magnetic insulators of 3d metals, HSE06 missed the measured gap, mostly an edge of absorption, by 0.7 eV on average, and was usually too wide.", "The remaining notes are on the crystal's structure and ground state.", "r²SCAN can choose the wrong magnetic order, or give one to a crystal that really has none."], "caution": "Some of these results are doubtful; see the notes after them.", "structure": {"cell": {"a": 2.929, "c": 14.755}, "sites": [["Fe", "4e", 0, 0, 0.1663], ["O", "4e", 0, 0, 0.3119], ["N", "4e", 0, 0, 0.0387]], "relaxed_in": "r²SCAN", "starting_structure": "a calculated one from the Alexandria database"}, "values": {"refractive_index_at_long_wavelengths": 3.18, "electronic_permittivity": 11.2, "refractive_index_at_589_nm": 4.28, "refractive_index_at_589_nm_by_polarisation": {"across c": 2.12, "along c": 8.66}, "birefringence_at_long_wavelengths": 2.329, "birefringence_at_589_nm": 7.095, "abbe_number": null, "onset_of_direct_absorption_at_1_per_μm_eV": 1.74, "onset_above_band_gap_eV": 0.29, "onset_of_direct_absorption_at_10_per_μm_eV": 1.8, "direct_absorption_at_589_nm_per_μm": 15, "efficiency_of_an_ideal_solar_cell_0.5_μm_thick_by_direct_absorption_percent": 22.4}, "ground_state": {"method": "r²SCAN", "program": "dft", "energy_above_hull_meV_per_atom": 151, "magnetic_order": "antiferromagnetic"}, "notes_on_the_results": {"notes": ["Every transition is moved up by 1.39 eV, which makes the least direct gap 1.74 eV, as in HSE06. The band gap in HSE06 is 1.44 eV, and without phonons nothing is absorbed between the two.", "The transition across r²SCAN's least direct gap is weak: its Kane energy 2|p|²/m is 0.14 eV, as a mean over polarisations (0.21 across c and 0.00 along c). No transition at that point up to 3.0 eV higher has a mean Kane energy of 1 eV. But absorption is strong just above that gap, so the transition across the least direct gap doesn't describe the edge.", "Some polarisation reaches 1 per μm at 1.74 eV, and at 2.15 eV all of them do, a spread of 0.42 eV. By axis, it is first reached at 1.74 eV across c and 1.80 eV along c.", "Up to 9 eV, the mean ε₂, smoothed by 0.1 eV, has peaks of 41 at 2.6 eV, 4.9 at 3.5 eV, 5.7 at 5.3 eV and 3.9 at 7.4 eV.", "Light of 589 nm lies above the direct gap, so the index there is the real part of a complex one, which we haven't tested and which can change fast with the wavelength. The mean index rises by 0.2227 from 656 to 486 nm, for an Abbe number of 14.9, which doesn't count, since the crystal absorbs at or near those wavelengths.", "The mean indices, the absorption, its onsets and the efficiency are from n and k averaged over the three principal polarisations, whose permittivities are the eigenvalues of the complex tensor. The electronic permittivity is the mean of those eigenvalues in the static limit, and so needn't be the mean index squared. At 589 nm the three polarisations have indices of 1.57, 2.62 and 8.66, and coefficients 4πk/λ of 15, 0.50 and 29 per μm. The calculated state has less symmetry than the space group, so the principal polarisations aren't those that the space group singles out, and this spectrum is that of one domain. A figure across c is from ε averaged over that plane. The onsets that are given for single polarisations are for linear ones, which needn't be these. Where the polarisations differ much, a real film or powder can be far from their mean, depending on its grains' size and orientation.", "Sunlight (AM1.5G) offers 31.2 mA/cm² above the band gap of 1.44 eV, of which a film 500 nm thick on a mirror, with no reflection at its front, absorbs 21.5 by direct transitions. With only the radiative loss of a perfect absorber with that gap, a film's efficiency would be 22.4%. With so indirect a gap a real film also absorbs with a phonon's help, as silicon does, and could be far more efficient. That is as uncertain as the absorption near the edge.", "The shift exceeds the gap that it corrects, so the strength of the absorption near the edge is uncertain. Where that absorption is strong, the index is uncertain too, even at long wavelengths. In a magnet one shift for all transitions is crude, and those within an ion's own shell, which colour many such crystals, are missing. Its magnetic order, with its orbitals, has less symmetry than the given structure, and so adds to any difference between polarisations. Domains, or warmth, would average that part out.", "The order of its spins splits polarisations that the given structure makes alike, so the spread of the onsets is unsure, and the birefringence may owe something to that order.", "The remaining notes are on the crystal's structure and ground state.", "The crystal's relaxation began in space group Fmmm with 6 atoms in the primitive cell, and ended within 0.03 Å of the higher symmetry of space group I4/mmm.", "In its magnetic order, a distortion strains the crystal by up to 0.5% and shifts atoms by up to 0.01 Å, which is averaged out in the structure that is given.", "Without a U, the gap in r²SCAN of a compound with moments on an open d shell can be several times too narrow."]}, "run_times": {"this_property": ["HSE06 single point with band energies (12 atoms, 72 k-points, bands at 4 k-points, spin-polarised): 22 s on 16 vCPUs (AMD EPYC).", "PBEsol+U single point, 6 runs (12 atoms, 20 k-points, spin-polarised): 5 to 14 s each on 4 vCPUs (AMD EPYC), summing to 54 s.", "PBEsol+U search for the lowest filling of the orbitals (12 atoms, 20 k-points, spin-polarised, light settings): 37 s on 4 vCPUs (AMD EPYC).", "HSE06 single point with band energies (12 atoms, 72 k-points, bands at 4 k-points, spin-polarised): 4.9 min on 16 vCPUs (AMD EPYC).", "r²SCAN single point with independent-particle optics, 2 runs (12 atoms, 336 k-points, spin-polarised): 34 s (1 k-point for the optics, 35 empty bands) and 19 min (51 empty bands, k·p interpolation between the k-points) on 16 vCPUs.", "Together these used 6.6 vCPU-hours."]}}